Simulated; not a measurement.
{"formula": "RbCO2F", "space_group": "P2_1/m", "property": "effective masses", "method": {"name": "r²SCAN without spin–orbit coupling or phonons, as the bare bands' conductivity masses, averaged over each edge's carriers at 300 K", "program": "The DFT code and BoltzTraP2 26.3.1", "known_error": "We have no test on bands as narrow as its holes', whose masses depend strongly on the functional, and whose real carriers often hop as small polarons, while in our tests the electrons' masses of 12 semiconductors were 8% off HSE06's."}, "notes": ["A carrier's mass is the harmonic mean over directions.", "The distance to the next band is the least at one k-point, among the states within 0.1 eV of the edge.", "Values are capped at 50 mₑ. A heavier mass is only rough, and the interpolation's noise can make it far too light.", "Coordinates of k are in the reciprocal axes of the conventional cell.", "The remaining notes are on the crystal's structure and ground state.", "The gap in r²SCAN is typically 20 to 30% too narrow, by our tests."], "caution": "Some of these results are doubtful; see the notes after them.", "values": {"electron_mass_mₑ": 0.64, "electron_masses_by_direction_mₑ": {"at 24° from [101]": 0.54, "along [10−1]": 0.68, "along b": 0.72}, "electron_density_of_states_mass_mₑ": 0.64, "effective_density_of_conduction_states_at_300_K_per_cm3": 1.3e+19, "conduction_bottom_at": "Γ", "distance_to_the_next_conduction_band_eV": 1.03, "hole_mass_mₑ": 9.8, "hole_masses_by_direction_mₑ": {"along b": 4.7, "at 2° from a": 12, "at 2° from the normal to the ab plane": "over 50"}, "hole_density_of_states_mass_mₑ": 12, "effective_density_of_valence_states_at_300_K_per_cm3": 1e+21, "valence_top_at": "zone-boundary point k = (0.5, 0, 0)", "distance_to_the_next_valence_band_eV": 0.03}, "structure": {"cell": {"a": 4.685, "b": 5.721, "c": 7.102, "beta": 107.21}, "sites": [["Rb", "2e", 0.0917, 0.25, 0.2752], ["C", "2e", 0.4809, 0.25, 0.7356], ["O", "4f", 0.385, 0.052, 0.6967], ["F", "2e", 0.7972, 0.25, 0.8559]], "relaxed_in": "r²SCAN", "starting_structure": "a calculated one, made by putting other elements into a structure from the Materials Project or the Crystallography Open Database and relaxing it with the learned potential PET-OMat"}, "ground_state": {"method": "r²SCAN", "program": "dft", "energy_above_hull_meV_per_atom": 14, "magnetic_order": "none"}, "notes_on_the_results": {"notes": ["Holes, whose edge lies at the zone-boundary point k = (0.5, 0, 0): 4.69 mₑ along b, 11.5 at 2° from a and 220 at 2° from the normal to the ab plane, with a harmonic mean of 9.85. Their density-of-states mass, with all bands and valleys, is 11.9 mₑ. At the edge's own wavevector, the next band lies 0.07 eV lower. Among the states within 0.1 eV of the edge, that vertical distance falls to about 0.03 eV.", "HSE06 puts the valence top at zone-boundary point k = (0.5, 0, −0.5), so the holes' masses may differ from these."]}, "run_times": {"this_property": ["r²SCAN single point with band energies, 2 runs (10 atoms, 48 k-points): 6 s (bands at 1 k-point) and 16 s (bands at 84 k-points) on 4 vCPUs (Intel Xeon).", "r²SCAN single point with band energies, 4 runs (10 atoms, 48 k-points): from 4 s (bands at 292 k-points) to 10 s (bands at 320 k-points) on 16 vCPUs, summing to 33 s.", "BoltzTraP2, band interpolation and Boltzmann transport (10 atoms, 3 bands, 495 irreducible k-points): 5 s on 4 vCPUs (AMD EPYC).", "Together these used 11 vCPU-minutes."]}}